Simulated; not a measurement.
{"title": "GeH₃CH₃(g) → GeH₂CH₃* + H*, at two bonded surface atoms (bare Ge and bare Ge) on otherwise H-covered Ge(110)", "sort": "dissociative adsorption", "process": "epitaxy on Ge from the vapour, or its doping, pretreatment or contamination", "equation": "GeH₃CH₃(g) → GeH₂CH₃* + H*", "surface": "H-covered Ge(110): unreconstructed. Each dangling bond bears H, except at the reacting site. The site is two bonded surface atoms (Ge and Ge), which are bare. What it costs to uncover a site isn't counted. In the equation, * marks a group on the surface.", "molecules": ["methylgermane"], "series": [{"series": "dissociative adsorption, as the reaction changes (crystal: Ge; face: (110); cover of the other sites: H; at two bonded surface atoms (bare Ge and bare Ge))", "what_changes": "the reaction", "here": "GeH₃CH₃(g) → GeH₂CH₃* + H*"}, {"series": "dissociative adsorption, as the crystal changes (reaction: GeH₃CH₃(g) → GeH₂CH₃* + H*; face: (110); cover of the other sites: H; site: two bonded surface atoms)", "what_changes": "the crystal", "here": "Ge, at two bonded surface atoms (bare Ge and bare Ge)"}, {"series": "dissociative adsorption, as the face changes (reaction: GeH₃CH₃(g) → GeH₂CH₃* + H*; crystal: Ge; cover of the other sites: H)", "what_changes": "the face", "here": "(110), at two bonded surface atoms (bare Ge and bare Ge)"}], "method": {"slab": "The slab has 5 atomic layers, and was built at the bulk's r²SCAN+rVV10 lattice constants. Its lowest layer is held, as is the underside's ending of H. The top's reconstruction and cover were chosen, and weren't tested against others. For this record DFT relaxed all but the 24 held atoms of the slab's 82 (Ge₆₀H₂₂), in a periodic cell of 12.00 by 11.31 Å at 90° (1.36 nm²) that is 27.5 Å high.", "dft": "Plane-wave PAW DFT in our DFT code, with a cutoff of 510 eV (around which the plane waves fade out), a 2×2 mesh of k-points shifted from Γ by 0.5 and 0.5 of a step, Gaussian smearing of 0.02 eV and a dipole correction. Each gas is one molecule in a box, at the same cutoff. Structures were converged on r²SCAN+rVV10's own forces, to 0.03 eV/Å unless a doubt says otherwise, by our optimiser, in which a learned potential only chooses the next point. Each energy is then a single point with a search for lower electronic states, magnetic ones included. The values in HSE06-D3(BJ), rev-vdW-DF2 and RPBE are such single points on r²SCAN+rVV10's structures, and not those methods' own minima or saddles. RPBE has no dispersion term, so can put a state that dispersion binds, as it does a large adsorbed molecule, far too high.", "search": "Paths were searched with the potential PET-MAD (PET-MAD-S 1.6, learned from r²SCAN without spin), with D3(BJ) added. From 2 choices of reacting atoms it relaxed 112 poses with the bonds half made, tried to climb from 20 of them to saddles, and drove the bonds from 10 other starts, and found 8 paths, repeats included. 3 of the lowest paths were then tried in DFT. The record gives one that runs downhill from the gas if there is one, and otherwise the lowest, preferring those without side reactions. Each saddle has a negative curvature in DFT, and was followed down on both sides. A lower path, or another reaction altogether, may exist. Any barrier between the gas and the path's start wasn't searched for in DFT.", "clusters": "A value “on a cluster” is the slab's in HSE06-D3(BJ), plus the named method's less HSE06-D3(BJ)'s on CH18Ge7, which is cut from each structure around the reacting atoms, with H on its 10 cut bonds. A gas is its own cluster. Those runs are our DFT code's, all-electron and scalar-relativistic, with the functionals in x2c-TZVPPall with added diffuse functions, and with no counterpoise correction. Whatever the cluster leaves out, such as most of a molecule's binding by dispersion, stays the hybrid's. As a test of the cut, the change from r²SCAN+rVV10 to HSE06-D3(BJ) in the barrier differs by 0.02 eV between cluster and slab, or 3% of that value.", "zero_point_terms": "They are harmonic, from the vibrations of 16 atoms at and around the reacting bonds, with all the others held. Each is for r²SCAN+rVV10's own states, and needn't suit a method whose value is between others.", "warnings": "The optimiser's points go through the program's interface for dynamics, which can warn of a trajectory's energy whenever the search jumps to an unrelated structure. A real change of electronic state at a given structure shows against its single point, and is then listed as a doubt."}, "known_errors": ["This sort of step missed our check against measurements. Against 3 measured activation energies of hydrides' and HCl's sticking on Si(001) and Ge(001), with zero-point terms added and the lowest of our mechanisms for each, r²SCAN+rVV10 was off by 0.33 eV on average (98% of their mean size), and too low in each. On the same structures the error was 0.26 eV (77%) in HSE06-D3(BJ), 0.21 eV (62%) in rev-vdW-DF2, 0.19 eV (57%) in RPBE. An apparent activation energy of sticking is only a rough measure of the saddle's energy from the gas.", "In 94 random steps of this kind, a second search with two to four times the tries found a path more than 0.1 eV lower, or one with no barrier, in 6, where barriers averaged 1.0 eV. Six slower ones hadn't ended, and neither search can find a mechanism that wasn't among its routes.", "On our structures, mostly of non-metals, VASP's single points repeated 133 of r²SCAN+rVV10's barriers to 0.008 eV on average (1% of their mean size), and 159 reaction energies to 0.012 eV (1%). A finer k-mesh moved such values by under 0.01 eV on average (under 1%), and by 0.17 eV at most.", "Energies are electronic ones, extrapolated to no smearing, with no zero-point, thermal or entropy terms and no spin–orbit coupling. They hold for this slab and coverage, and the slab's size wasn't varied for this case."], "reacting_bonds": {"site_and_mechanism": "GeH₂CH₃ goes to a surface Ge atom and H to the other", "bonds_to_form": ["Ge83–Ge8", "H88–Ge4"], "bonds_to_break": ["Ge83–H88"]}, "outcome": "One saddle was found on the path.", "values": [{"quantity": "barrier", "definition": "The energy of the saddle less that of the path's start.", "eV": {"r²SCAN+rVV10": 0.75, "HSE06-D3(BJ)": 0.79, "rev-vdW-DF2": 0.84, "RPBE": 0.82, "ωB97M-V on a cluster": 0.9}, "agreement": "The slab's 3 methods with dispersion span 0.09 eV, or 12% of r²SCAN+rVV10's value.", "zero_point_term_to_add_eV": {"r²SCAN+rVV10": -0.04}}, {"quantity": "saddle's energy from the gas", "definition": "The energy of the saddle less that of the reactants apart. It's negative where the saddle lies below the gas's level.", "eV": {"r²SCAN+rVV10": 0.28, "HSE06-D3(BJ)": 0.2, "rev-vdW-DF2": 0.46, "RPBE": 0.99, "ωB97M-V on a cluster": 0.38}, "agreement": "The slab's 3 methods with dispersion agree on the sign, and span 0.26 eV, or 93% of r²SCAN+rVV10's value. RPBE, without dispersion, has the same sign as r²SCAN+rVV10.", "zero_point_term_to_add_eV": {"r²SCAN+rVV10": -0.02}}, {"quantity": "reverse barrier", "definition": "The energy of the saddle less that of the path's end.", "eV": {"r²SCAN+rVV10": 2.02, "HSE06-D3(BJ)": 2.07, "rev-vdW-DF2": 1.78, "RPBE": 1.77, "ωB97M-V on a cluster": 2.22}, "agreement": "The slab's 3 methods with dispersion span 0.29 eV, or 14% of r²SCAN+rVV10's value.", "zero_point_term_to_add_eV": {"r²SCAN+rVV10": -0.06}}, {"quantity": "largest rise", "definition": "Each method's own largest rise from one state to a later one, between the reactants and the products, among the states that it calculated. In r²SCAN+rVV10 it's from the path's start to the saddle.", "eV": {"r²SCAN+rVV10": 0.75, "HSE06-D3(BJ)": 0.79, "rev-vdW-DF2": 0.84, "RPBE": 0.99, "ωB97M-V on a cluster": 0.9}, "agreement": "The slab's 3 methods with dispersion span 0.09 eV, or 12% of r²SCAN+rVV10's value.", "zero_point_term_to_add_eV": {"r²SCAN+rVV10": -0.04}}, {"quantity": "adsorption energy", "definition": "The energy of the path's start less that of the reactants apart. It's negative where the gas binds, before it reacts. Only places near the reacting sites were searched.", "eV": {"r²SCAN+rVV10": -0.47, "HSE06-D3(BJ)": -0.58, "rev-vdW-DF2": -0.38, "RPBE": 0.16, "ωB97M-V on a cluster": -0.52}, "agreement": "The slab's 3 methods with dispersion agree on the sign, and span 0.20 eV, or 43% of r²SCAN+rVV10's value. RPBE, without dispersion, has the opposite sign to r²SCAN+rVV10.", "zero_point_term_to_add_eV": {"r²SCAN+rVV10": 0.01}}, {"quantity": "reaction energy", "definition": "The energy of the path's end less that of the reactants apart. It's negative where the step releases energy. The product is the minimum in which this path ends, and may not be the lowest.", "eV": {"r²SCAN+rVV10": -1.74, "HSE06-D3(BJ)": -1.87, "rev-vdW-DF2": -1.32, "RPBE": -0.78, "ωB97M-V on a cluster": -1.84}, "agreement": "The slab's 3 methods with dispersion agree on the sign, and span 0.55 eV, or 32% of r²SCAN+rVV10's value. RPBE, without dispersion, has the same sign as r²SCAN+rVV10.", "zero_point_term_to_add_eV": {"r²SCAN+rVV10": 0.04}}, {"quantity": "reaction energy to the lowest product found", "definition": "The same equation's energy, to the lowest product of a separate search over sites and conformers, which a learned potential proposed and DFT relaxed. No path to that product was calculated. This case's series take this value. Its route or site, before it relaxed: GeH₂CH₃ goes to a surface Ge atom and H to the other. In it Ge4 is bonded to Ge8, Ge83, Ge7 and Ge16; Ge8 is bonded to H88, Ge20, Ge5 and Ge4; Ge83 is bonded to H90, H89, C84 and Ge4; H88 is bonded to Ge8.", "eV": {"r²SCAN+rVV10": -1.83, "HSE06-D3(BJ)": -1.97, "rev-vdW-DF2": -1.41, "RPBE": -0.86}, "agreement": "The slab's 3 methods with dispersion agree on the sign, and span 0.56 eV, or 31% of r²SCAN+rVV10's value. RPBE, without dispersion, has the same sign as r²SCAN+rVV10."}], "rate_constants": {"about": "log₁₀ of rates in s⁻¹ over one saddle at one site, by harmonic transition-state theory. Each takes its method's energies, and r²SCAN+rVV10's quantum vibrations of the atoms that the zero-point terms cover, with those under 50 cm⁻¹ raised to that. The spread is that of the methods with dispersion. It isn't the whole error, since tunnelling, other paths, anharmonic motion and the other atoms' entropy are left out. None is given where a barrier is too low for the theory, or from a molecule that the method binds by under 3kT. They haven't been checked against measurements, and aren't rates of growth or etching.", "tables": [{"of": "From the gas over the saddle. It's for a free site and an ideal gas at 1 Torr, and holds while adsorbed molecules mostly desorb again. None is given where they would mostly fill the site.", "rates": [{"celsius": 300, "log10_per_second": {"r²SCAN+rVV10": -1.2, "HSE06-D3(BJ)": -0.4, "rev-vdW-DF2": -2.7, "RPBE": -7.4, "ωB97M-V on a cluster": -2.0}, "spread_in_decades": 2.3}, {"celsius": 400, "log10_per_second": {"r²SCAN+rVV10": -0.7, "HSE06-D3(BJ)": -0.1, "rev-vdW-DF2": -2.0, "RPBE": -6.0, "ωB97M-V on a cluster": -1.4}, "spread_in_decades": 1.9}, {"celsius": 500, "log10_per_second": {"r²SCAN+rVV10": -0.4, "HSE06-D3(BJ)": 0.2, "rev-vdW-DF2": -1.5, "RPBE": -5.0, "ωB97M-V on a cluster": -1.0}, "spread_in_decades": 1.7}]}, {"of": "From the path's start over the saddle. The molecule can desorb instead, so this doesn't rank gases by how readily they react.", "rates": [{"celsius": 300, "log10_per_second": {"r²SCAN+rVV10": 5.9, "HSE06-D3(BJ)": 5.6, "rev-vdW-DF2": 5.1, "RPBE": null, "ωB97M-V on a cluster": 4.5}, "spread_in_decades": 1.4}, {"celsius": 400, "log10_per_second": {"r²SCAN+rVV10": 6.8, "HSE06-D3(BJ)": 6.6, "rev-vdW-DF2": 6.1, "RPBE": null, "ωB97M-V on a cluster": 5.7}, "spread_in_decades": 1.1}, {"celsius": 500, "log10_per_second": {"r²SCAN+rVV10": 7.5, "HSE06-D3(BJ)": 7.3, "rev-vdW-DF2": 6.9, "RPBE": null, "ωB97M-V on a cluster": 6.5}, "spread_in_decades": 1.0}]}, {"of": "Backwards from the path's end over the saddle.", "rates": [{"celsius": 300, "log10_per_second": {"r²SCAN+rVV10": -4.1, "HSE06-D3(BJ)": -4.5, "rev-vdW-DF2": -2.0, "RPBE": -1.8, "ωB97M-V on a cluster": -5.8}, "spread_in_decades": 3.8}, {"celsius": 400, "log10_per_second": {"r²SCAN+rVV10": -1.5, "HSE06-D3(BJ)": -1.8, "rev-vdW-DF2": 0.3, "RPBE": 0.5, "ωB97M-V on a cluster": -2.9}, "spread_in_decades": 3.2}, {"celsius": 500, "log10_per_second": {"r²SCAN+rVV10": 0.5, "HSE06-D3(BJ)": 0.1, "rev-vdW-DF2": 2.0, "RPBE": 2.1, "ωB97M-V on a cluster": -0.8}, "spread_in_decades": 2.8}]}]}, "notes": ["HSE06-D3(BJ)'s values, and those on a cluster that build on them, are less sure, since the program warned of the path's start (dispersion reference change)."], "states": {"about": "All of these are r²SCAN+rVV10's, unless a key names another method. An atom's number is its place in the cell, and a bonded neighbour is any atom within about 1.3 times the sum of the covalent radii, which at a saddle can be a mere contact. Energies count from the surface before the step, with any arriving gas far away. An imaginary wavenumber is from DFT's curvature along a direction that the optimiser's model gave, so its size is a lower limit. Stiff vibrations are the harmonic ones above 1300 cm⁻¹, of the atoms around the reacting bonds alone. Bader's charges are left out where their basins were doubtful, and on a slab with covalent bonds between like atoms, where their signs can mislead. Löwdin's are on another scale, and are too positive by the electrons that their orbitals miss, as their mean shows. A slab's gap and edges are those of the whole thin slab at its k-points, surface states and underside included, so they aren't the material's own. Those points omit Γ, so they can overstate even the slab's gap, and serve only to compare states. Where a molecule has no bound empty level, its LUMO is a state of its box. The dipole is the whole cell's, and is positive where its positive end is on top.", "in_order": [{"state": "the surface before the step", "is": "a minimum", "stiff_vibrations_per_cm": [2015, 2043], "bonded_neighbours_Å": {"Ge4": "Ge8 2.43, Ge7 2.43, Ge16 2.43", "Ge8": "Ge4 2.43, Ge5 2.50, Ge20 2.57"}, "loewdin_charges_e": {"Ge4": 0.18, "Ge8": -0.08, "mean of all atoms": 0.03}, "gap_eV": {"r²SCAN+rVV10": 0.98, "HSE06-D3(BJ)": 1.33}, "band_edges_from_the_vacuum_eV": {"r²SCAN+rVV10": {"highest_filled": -5.0, "lowest_empty": -4.02}, "HSE06-D3(BJ)": {"highest_filled": -5.14, "lowest_empty": -3.81}}, "dipole_e_Å": -0.06}, {"state": "the arriving gas", "is": "a molecule of GeCH₆", "lengths_Å": {"Ge83–H88": 1.53}, "stiff_vibrations_per_cm": [1464, 1466, 2139, 2143, 2143, 3051, 3137, 3138], "bonded_neighbours_Å": {"Ge83": "H89 1.53, H90 1.53, H88 1.53, C84 1.94", "H88": "Ge83 1.53"}, "loewdin_charges_e": {"Ge83": 0.56, "H88": -0.06, "mean of all atoms": 0.04}, "homo_lumo_gap_eV": {"r²SCAN+rVV10": 7.77, "HSE06-D3(BJ)": 7.98}}, {"state": "the path's start", "is": "a minimum", "energy_eV": -0.47, "lengths_Å": {"Ge83–Ge8": 4.01, "H88–Ge4": 1.96, "Ge83–H88": 1.59}, "bonded_neighbours_Å": {"Ge4": "H88 1.96, Ge16 2.45, Ge7 2.45, Ge8 2.46", "Ge8": "Ge4 2.46, Ge5 2.50, Ge20 2.54", "Ge83": "H89 1.52, H90 1.52, H88 1.59, C84 1.93", "H88": "Ge83 1.59, Ge4 1.96"}, "loewdin_charges_e": {"Ge4": 0.19, "Ge8": -0.14, "Ge83": 0.63, "H88": -0.07, "mean of all atoms": 0.03}, "gap_eV": {"r²SCAN+rVV10": 1.35, "HSE06-D3(BJ)": 1.72}, "dipole_e_Å": 0.34}, {"state": "the saddle", "is": "a saddle", "energy_eV": 0.28, "lengths_Å": {"Ge83–Ge8": 2.95, "H88–Ge4": 1.63, "Ge83–H88": 1.93}, "angles_deg": {"H88–Ge83–Ge8": 76, "Ge83–H88–Ge4": 112}, "imaginary_wavenumber_per_cm": 278, "bonded_neighbours_Å": {"Ge4": "H88 1.63, Ge7 2.45, Ge16 2.45, Ge8 2.46, Ge83 2.96", "Ge8": "Ge4 2.46, Ge5 2.47, Ge20 2.48, Ge83 2.95", "Ge83": "H89 1.52, H90 1.54, H88 1.93, C84 1.94, Ge8 2.95, Ge4 2.96", "H88": "Ge4 1.63, Ge83 1.93"}, "loewdin_charges_e": {"Ge4": 0.11, "Ge8": -0.18, "Ge83": 0.66, "H88": -0.03, "mean of all atoms": 0.03}, "gap_eV": {"r²SCAN+rVV10": 1.15, "HSE06-D3(BJ)": 1.53}, "dipole_e_Å": 0.36}, {"state": "the path's end", "is": "a minimum", "energy_eV": -1.74, "lengths_Å": {"Ge83–Ge8": 2.44, "H88–Ge4": 1.54, "Ge83–H88": 3.68}, "bonded_neighbours_Å": {"Ge4": "H88 1.54, Ge16 2.43, Ge7 2.44, Ge8 2.44", "Ge8": "Ge5 2.44, Ge4 2.44, Ge83 2.44, Ge20 2.45", "Ge83": "H90 1.53, H89 1.54, C84 1.95, Ge8 2.44", "H88": "Ge4 1.54"}, "loewdin_charges_e": {"Ge4": 0.09, "Ge8": -0.01, "Ge83": 0.44, "H88": -0.03, "mean of all atoms": 0.03}, "gap_eV": {"r²SCAN+rVV10": 2.1, "HSE06-D3(BJ)": 2.46}, "dipole_e_Å": 0.09}]}, "structures": {"about": "Positions in Å of the reacting groups and the atoms that hold them, with the vacuum along +z. The slab is periodic in its plane, so two bonded atoms may be printed a cell apart. The minima and saddles are r²SCAN+rVV10's.", "the path's start": "Ge4 2.19 4.54 14.91; Ge5 5.92 4.32 15.20; Ge7 0.02 5.65 15.15; Ge8 4.07 5.95 15.64; Ge16 2.02 2.81 13.19; Ge20 3.98 6.99 13.33; Ge83 2.27 3.13 17.86; C84 1.33 4.60 18.70; H85 1.47 4.54 19.78; H86 1.72 5.54 18.34; H87 0.26 4.54 18.48; H88 1.96 3.19 16.30; H89 3.78 3.24 17.96; H90 1.77 1.76 18.29", "the saddle": "Ge4 2.11 4.42 14.98; Ge5 5.92 4.29 15.18; Ge7 -0.01 5.64 15.15; Ge8 4.04 5.87 15.47; Ge16 1.99 2.75 13.18; Ge20 4.02 7.07 13.30; Ge83 2.75 4.71 17.85; C84 2.51 6.52 18.53; H85 2.20 6.44 19.58; H86 3.44 7.07 18.43; H87 1.73 7.02 17.96; H88 2.14 3.61 16.39; H89 4.10 4.03 18.06; H90 1.63 3.86 18.47", "the path's end": "Ge4 2.01 4.24 15.16; Ge5 5.98 4.26 15.19; Ge7 0.00 5.63 15.18; Ge8 3.99 5.67 15.27; Ge16 2.00 2.81 13.20; Ge20 4.00 7.09 13.27; Ge83 3.66 6.42 17.57; C84 4.54 7.97 18.37; H85 4.23 8.01 19.41; H86 5.63 7.86 18.32; H87 4.25 8.89 17.86; H88 1.99 3.35 16.42; H89 4.07 5.17 18.36; H90 2.14 6.58 17.74"}, "run_times": ["relaxations with the learned potential PET-MAD and D3(BJ) (82 atoms): 18 s on 8 vCPUs (Intel Xeon).", "search for the step's paths with the learned potential PET-MAD and D3(BJ) (90 atoms): 1,813 s on 16 vCPUs (AMD EPYC).", "r²SCAN+rVV10 relaxation in our DFT code, with the learned potential PET-MAD choosing the steps, 7 runs (82 to 90 atoms): 81 to 196 s each on 16 vCPUs (AMD EPYC, Intel Xeon, Intel Xeon 6975P-C).", "r²SCAN+rVV10 single point in our DFT code, with a search for lower electronic states, 10 runs (82 to 90 atoms): 124 to 335 s each on 16 vCPUs (AMD EPYC, AMD EPYC 9755, Intel Xeon).", "r²SCAN+rVV10 relaxation of a molecule in our DFT code, with the learned potential PET-MAD choosing the steps (8 atoms): 17 s on 8 vCPUs (AMD EPYC).", "r²SCAN+rVV10 single point of a molecule in our DFT code, with a search for lower electronic states (8 atoms): 17 s on 8 vCPUs (AMD EPYC).", "r²SCAN+rVV10 search for saddles and their ends in our DFT code, with the learned potential PET-MAD choosing the steps (90 atoms): 1,139 s on 16 vCPUs (AMD EPYC).", "search for the lowest product with the learned potential PET-MAD and D3(BJ) (90 atoms): 285 s on 16 vCPUs (AMD EPYC).", "rev-vdW-DF2 single point in our DFT code, with a search for lower electronic states, 2 runs (82 to 90 atoms): 87 to 182 s each on 16 vCPUs (AMD EPYC).", "RPBE single point in our DFT code, with a search for lower electronic states, 2 runs (82 to 90 atoms): 160 to 185 s each on 16 vCPUs (AMD EPYC 9755, Intel Xeon).", "HSE06-D3(BJ) single point in our DFT code, with a search for lower electronic states (90 atoms): 699 s on 16 vCPUs (AMD EPYC).", "a run of our DFT code that needed more memory (90 atoms): 1,188 s on 16 vCPUs (AMD EPYC).", "ωB97M-V single point in our DFT code, with a search for lower electronic states (90 atoms): 67 s on one H100.", "rev-vdW-DF2 single point of a molecule in our DFT code, with a search for lower electronic states (8 atoms): 20 s on 8 vCPUs (AMD EPYC).", "RPBE single point of a molecule in our DFT code, with a search for lower electronic states (8 atoms): 12 s on 8 vCPUs (AMD EPYC).", "HSE06-D3(BJ) single point of a molecule in our DFT code, with a search for lower electronic states (8 atoms): 24 s on 8 vCPUs (AMD EPYC).", "HSE06-D3(BJ) single point in our DFT code, with a search for lower electronic states (82 atoms): 23 s on one H200.", "rev-vdW-DF2 single points on 3 structures in our DFT code, with a search for lower electronic states (90 atoms): 750 s on 16 vCPUs (AMD EPYC 9755).", "RPBE single points on 3 structures in our DFT code, with a search for lower electronic states (90 atoms): 350 s on 16 vCPUs (AMD EPYC).", "HSE06-D3(BJ) single points on 3 structures in our DFT code, with a search for lower electronic states (90 atoms): 2,014 s on 16 vCPUs (AMD EPYC).", "r²SCAN+rVV10 force constants by finite differences in our DFT code, 4 runs (82 to 90 atoms): 974 to 1,564 s each on 16 vCPUs (AMD EPYC).", "r²SCAN+rVV10 force constants by finite differences in our DFT code (8 atoms): 147 s on 8 vCPUs (AMD EPYC).", "single points of a molecule or a capped cluster in HSE06-D3(BJ), ωB97M-V, r²SCAN+rVV10, in a triple-zeta basis, in our DFT code, 5 runs (8 to 26 atoms): 5 to 95 s each on 8 vCPUs (AMD EPYC, Intel Xeon)."]}